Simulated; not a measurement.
{"formula": "Mn(N2H5)2(SO4)2", "space_group": "P-1", "property": "altermagnetism and spin splitting", "method": {"name": "r²SCAN+U+rVV10 (U = 1.7 eV on Mn)", "program": "dft", "known_error": "Its classing of a given order agreed with a second analysis for all 137 antiferromagnets in our tests, so it is as sure as the calculated order and structure."}, "notes": ["In the calculated order, spins are opposed in all of the Mn–Mn pairs at 5.41 Å and in none at 5.77 Å. The real crystal's pattern can be another.", "The remaining notes are on the crystal's structure and ground state.", "In our tests on oxides of divalent Mn or Ni, the gap in r²SCAN with a U was mostly too narrow, by up to 1.8 eV.", "r²SCAN+U+rVV10 can choose the wrong magnetic order, or give one to a crystal that really has none."], "structure": {"cell": {"a": 5.406, "b": 5.767, "c": 7.332, "alpha": 93.44, "beta": 104.29, "gamma": 99.07}, "sites": [["Mn", "1a", 0, 0, 0], ["N", "2i", 0.0697, 0.8211, 0.2674], ["N", "2i", 0.2666, 0.6756, 0.2872], ["H", "2i", 0.0951, 0.287, 0.7215], ["H", "2i", 0.1279, 0.9349, 0.3884], ["H", "2i", 0.2206, 0.5496, 0.1739], ["H", "2i", 0.2888, 0.5969, 0.4129], ["H", "2i", 0.4387, 0.7856, 0.2888], ["S", "2i", 0.3605, 0.7431, 0.7788], ["O", "2i", 0.1639, 0.7183, 0.8909], ["O", "2i", 0.3077, 0.5275, 0.6446], ["O", "2i", 0.3393, 0.9518, 0.6721], ["O", "2i", 0.3766, 0.2353, 0.0919]], "relaxed_in": "r²SCAN+U+rVV10 (U = 1.7 eV on Mn)", "starting_structure": "a measured one from the Crystallography Open Database"}, "values": {"is_altermagnet": false, "largest_spin_moment_within_a_sphere_μB": 4.27}, "ground_state": {"method": "r²SCAN+U+rVV10", "program": "dft", "energy_above_hull_meV_per_atom": 91, "magnetic_order": "antiferromagnetic"}, "notes_on_the_results": {"notes": ["It isn't an altermagnet, since a translation takes one spin's atoms to the other's, which makes the two spins' bands the same at every k-point. None of the orders that were searched is one."]}}